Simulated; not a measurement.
{"series": "Knocking the modifier's own atom off bare Mo(100), along the normal (6 in the cell, or 7.6 per nm²)", "what_changes": "the modifier, and with it the site", "about": "These values are gathered from the members' own records, and the series may have further members that aren't given here. A pair of members is compared in the methods that have both. The methods disagree on it if two put it in opposite orders, each by more than any stated margin, and it's otherwise too close to tell if one is within that margin. Signs are counted likewise. A percentage is null where the mean size is within the margin. Agreement between methods doesn't show that they're right.", "quantities": [{"quantity": "the least kick that takes it off, in eV", "methods_and_checks": ["Molecular dynamics in r²SCAN in VASP, on few k-points, with each threshold found to within 3%. Where surfaces are compared, each has one site, chosen for its few bonds to the host, and beside a foreign atom if any is. It needn't be the easiest site. A group's atoms all get the same velocity, and the threshold for a recoil of just one of them could be quite different. A sample was searched again in other functionals. Three thresholds in r²SCAN were checked against electron-beam damage. A threshold's largest part is the energy to free an atom, which was checked by 24 elements' cohesive energies, without zero-point or spin–orbit terms. In r²SCAN those are a mean of 0.36 eV (6%) off, and the differences between elements 0.51 eV (25%), of which 94% have the right sign. The three thresholds meet the marks that were set beforehand, but those differences miss theirs, of 20%, so a comparison between elemental solids is rough."], "members": [{"member": "added Cl: Cl from atom 60, with 2 bonds to Mo", "r²SCAN": 4.52}, {"member": "added F: F from atom 36, with 2 bonds to Mo", "note": "Its own record lists doubts.", "r²SCAN": 5.81}, {"member": "added N: N from atom 61, with 4 bonds to Mo", "r²SCAN": 7.37}, {"member": "added S: S from atom 61, with 5 bonds to Mo", "r²SCAN": 5.71}]}, {"quantity": "the frozen removal energy, in eV", "methods_and_checks": ["In VASP, on few k-points. The energy to take the kicked atoms far away with every atom frozen, theirs and the slab's, as single points on the r²SCAN structure. The slab and the free atoms are each neutral, and each the lowest that a few starting spins led to. The other methods start from r²SCAN's electronic states, and only rVV10 has long-range dispersion. Nothing relaxes, so it's more than a desorption energy. It can't be measured."], "members": [{"member": "added Cl: Cl from atom 60, with 2 bonds to Mo", "r²SCAN": 4.4, "r²SCAN+rVV10": 4.61, "PBEsol": 4.67, "RPBE": 3.82}, {"member": "added F: F from atom 36, with 2 bonds to Mo", "note": "Its own record lists doubts.", "r²SCAN": 5.59, "r²SCAN+rVV10": 5.67, "PBEsol": 5.88, "RPBE": 5.17}, {"member": "added N: N from atom 61, with 4 bonds to Mo", "r²SCAN": 7.09, "r²SCAN+rVV10": 7.21, "PBEsol": 7.91, "RPBE": 6.8}, {"member": "added S: S from atom 61, with 5 bonds to Mo", "r²SCAN": 5.53, "r²SCAN+rVV10": 5.76, "PBEsol": 6.19, "RPBE": 4.97}], "agreement": {"margin": 0.1, "all methods": {"on_each_member's_sign": {"agree": 4, "disagree": 0}, "on_each_pair's_order": {"agree": 5, "disagree": 1}}, "r²SCAN+rVV10 against r²SCAN": {"on_each_member's_sign": {"agree": 4, "disagree": 0}, "on_each_pair's_order": {"agree": 5, "disagree": 0, "too_close_to_tell": 1}, "mean_difference": 0.16, "mean_absolute_difference_as_percent_of_the_mean_size": 2.8, "mean_absolute_difference_in_changes_between_members_as_percent_of_their_mean_size": 6.6}, "PBEsol against r²SCAN": {"on_each_member's_sign": {"agree": 4, "disagree": 0}, "on_each_pair's_order": {"agree": 5, "disagree": 0, "too_close_to_tell": 1}, "mean_difference": 0.51, "mean_absolute_difference_as_percent_of_the_mean_size": 9.0, "mean_absolute_difference_in_changes_between_members_as_percent_of_their_mean_size": 24.8}, "RPBE against r²SCAN": {"on_each_member's_sign": {"agree": 4, "disagree": 0}, "on_each_pair's_order": {"agree": 5, "disagree": 0, "too_close_to_tell": 1}, "mean_difference": -0.463, "mean_absolute_difference_as_percent_of_the_mean_size": 8.2, "mean_absolute_difference_in_changes_between_members_as_percent_of_their_mean_size": 12.4}}}]}